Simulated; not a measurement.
{"formula": "CaNiGe2", "space_group": "Cmcm", "property": "Bader charges", "method": {"name": "r²SCAN, with Bader's analysis of the density", "program": "our DFT code", "known_error": "In our tests on over 100 crystals, our DFT code's and VASP's mean charges of an element differed by 0.01 e in the median, and by about 0.3 e at most, in perchlorates, where our DFT code's match a calculation with all the electrons."}, "notes": ["Sites are numbered by element in the order of the structure's list, and are given only where an element's atoms differ by 0.05 e or more.", "A Bader charge is not an oxidation state: in a salt it's usually smaller, and in an alloy it also counts how the atoms share the space.", "Our own script averages the atoms' charges, and gives any maximum of the density on a bond between two like atoms of a non-metal or metalloid to those atoms.", "Electrons between the atoms, as in an electride, count as an atom's unless the density has a maximum there."], "caution": "The crystal's structure or ground state is in some doubt; see the notes after the results.", "structure": {"cell": {"a": 4.217, "b": 17.068, "c": 4.049}, "sites": [["Ca", "4c", 0, 0.1085, 0.25], ["Ni", "4c", 0, 0.3211, 0.25], ["Ge", "4c", 0, 0.457, 0.25], ["Ge", "4c", 0, 0.7505, 0.25]], "relaxed_in": "r²SCAN", "starting_structure": "a calculated one from the Materials Project"}, "values": {"mean_charges_e": {"Ca": 1.4, "Ni": -0.5, "Ge": -0.45}, "charges_of_unlike_sites_e": {"Ge1": -0.7, "Ge2": -0.19}, "mean_basin_volumes_Å3": {"Ca": 13.6, "Ni": 15.5, "Ge": 21.9}}, "ground_state": {"method": "r²SCAN", "program": "our DFT code", "energy_above_hull_meV_per_atom": 0, "magnetic_order": "none"}, "notes_on_the_results": {"notes": ["The remaining notes are on the crystal's structure and ground state.", "Learned potentials relaxed some other structures of this formula and put them higher, and DFT didn't calculate them, so one may still be lower."]}, "run_times": {"this_property": ["Our DFT code, r²SCAN single point with Bader charges (8 atoms, 576 k-points): 13 s on 4 vCPUs (AMD EPYC)."]}}